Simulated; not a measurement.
{"formula": "NaZn(SO4)F", "space_group": "C2/c", "property": "Bader charges", "method": {"name": "r²SCAN, with Bader's analysis of the density", "program": "our DFT code", "known_error": "In our tests on over 100 crystals, our DFT code's and VASP's mean charges of an element differed by 0.01 e in the median, and by about 0.3 e at most, in perchlorates, where our DFT code's match a calculation with all the electrons."}, "notes": ["A Bader charge is not an oxidation state: in a salt it's usually smaller, and in an alloy it also counts how the atoms share the space.", "Our own script averages the atoms' charges, and gives any maximum of the density on a bond between two like atoms of a non-metal or metalloid to those atoms.", "The remaining notes are on the crystal's structure and ground state.", "The gap in r²SCAN is typically 20 to 30% too narrow, by our tests."], "structure": {"cell": {"a": 6.638, "b": 8.617, "c": 7.083, "beta": 114.08}, "sites": [["Na", "4e", 0, 0.3356, 0.25], ["Zn", "4a", 0, 0, 0], ["S", "4e", 0, 0.6799, 0.25], ["O", "8f", 0.1067, 0.2216, 0.6446], ["O", "8f", 0.1654, 0.4218, 0.9054], ["F", "4e", 0, 0.0852, 0.25]], "relaxed_in": "r²SCAN", "starting_structure": "a calculated one from the Materials Project"}, "values": {"mean_charges_e": {"Na": 0.91, "Zn": 1.51, "S": 4.07, "O": -1.43, "F": -0.78}, "mean_basin_volumes_Å3": {"Na": 8.5, "Zn": 8.6, "S": 3.5, "O": 14.8, "F": 12.7}}, "ground_state": {"method": "r²SCAN", "program": "our DFT code", "energy_above_hull_meV_per_atom": 0, "magnetic_order": "none"}, "run_times": {"this_property": ["Our DFT code, r²SCAN single point with Bader charges (16 atoms, 245 k-points): 13 s on 16 vCPUs (AMD EPYC)."]}}